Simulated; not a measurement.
{"formula": "LaRhBN", "space_group": "P4/nmm", "property": "relaxed structure and formation energy", "method": {"name": "r²SCAN", "program": "dft", "known_error": "On compounds other than oxides and halides in our tests, it missed measured formation enthalpies by 0.06 eV per atom and volumes by 1.6% on average. Its competing phases and elements may have used any of our builds. Put on one zero, their energies agreed within 0.13 meV per atom in nine of ten, but about one magnetic run in fifty ended in another state."}, "notes": ["A learned potential took the relaxation's first steps, and DFT finished it. No distortion of lower symmetry was looked for, except any that an order of spins or orbitals brings, so the crystal may be unstable against one.", "The hull is built from a list of measured and predicted phases of these elements, in the same method. Most of those were relaxed by a learned potential and then loosely by DFT, which in a few left the potential's cell as it was.", "In our tests the cohesive energies of 22 transition metals missed by 0.4 eV per atom on average, and a compound carries its elements' errors in proportion.", "The states at the Fermi level are averaged over about 0.1 eV.", "Our list of phases has no other structure of this formula, so none was compared."], "structure": {"origin_choice": 2, "cell": {"a": 3.878, "c": 7.48}, "sites": [["La", "2c", 0.25, 0.25, 0.3257], ["Rh", "2a", 0.75, 0.25, 0], ["B", "2c", 0.25, 0.25, 0.8557], ["N", "2c", 0.25, 0.25, 0.66]], "relaxed_in": "r²SCAN", "before_relaxation": {"source": "a calculated one from the Open Quantum Materials Database", "space_group": "P4/nmm", "origin_choice": 2, "cell": {"a": 3.886, "c": 7.484}, "sites": [["La", "2c", 0.25, 0.25, 0.3265], ["Rh", "2a", 0.75, 0.25, 0], ["B", "2c", 0.25, 0.25, 0.8545], ["N", "2c", 0.25, 0.25, 0.659]]}}, "values": {"formation_energy_eV_per_atom": -1.249, "energy_above_hull_meV_per_atom": 0, "cohesive_energy_eV_per_atom": 6.34, "band_gap_eV": 0.0, "states_at_fermi_level_per_eV_per_atom": 0.2, "unenhanced_sommerfeld_coefficient_mJ_per_K2_per_mol_of_atoms": 0.48, "density_g_per_cm3": 7.87, "volume_Å3_per_atom": 14.06, "magnetic_order": "none", "dimensions_of_bonding": 3, "is_polar": false, "nearest_neighbours_Å": {"B–N": 1.46, "Rh–B": 2.22, "La–N": 2.5}, "neighbours": {"La": "5 N (1 at 2.50 and 4 at 2.74 Å), 5 B (4 at 3.06 and 1 at 3.52 Å), 4 Rh at 3.11 Å and 8 La (4 at 3.78 and 4 at 3.88 Å) [1 more B at 3.96 Å]", "Rh": "4 B at 2.22 Å, 4 Rh at 2.74 Å and 4 La at 3.11 Å [RhB₄ tetrahedron, angles 104 to 122°]", "B": "1 N at 1.46 Å and 4 Rh at 2.22 Å", "N": "1 B at 1.46 Å and 5 La (1 at 2.50 and 4 at 2.74 Å)"}, "lowest_mixture_of_other_formulas": [{"formula": "La3Rh2B2N3", "space_group": "I4/mmm", "share_of_atoms": 0.625, "formation_energy_eV_per_atom": -1.31, "structure_is_from": "OQMD"}, {"formula": "LaRh2B2N", "space_group": "I4/mmm", "share_of_atoms": 0.375, "formation_energy_eV_per_atom": -1.057, "structure_is_by_analogy": true}], "energy_above_that_mixture_meV_per_atom": -34}, "notes_on_the_results": {"notes": ["Through its 5 N, La shares edges with 8 La, and corners with 4 La (La–N–La 176°). That count leaves out Rh and B.", "The formation energy is relative to double hcp La, fcc Rh, α-rhombohedral B and N₂ molecules.", "The relaxed crystal is itself among the listed phases, one from OQMD.", "No lower state came from starting with parallel spins.", "Its electrons could fill whole bands, but these overlap the next by at least 1.61 eV."]}, "run_times": {"relaxation_and_ground_state": ["The learned potential PET-MAD, first guess at the structure, which DFT may not use (8 atoms): 16 s on 4 vCPUs (AMD EPYC).", "r²SCAN single point, 5 runs (8 atoms): from 7 s (294 k-points, light settings) to 12 s (810 k-points) on 4 vCPUs (AMD EPYC), summing to 48 s.", "r²SCAN relaxation (8 atoms, 384 k-points, 6 steps): 17 s on 4 vCPUs (AMD EPYC).", "r²SCAN single point with band energies (8 atoms, 384 k-points, bands at 175 k-points): 12 s on 4 vCPUs (AMD EPYC).", "Together these used 6.2 vCPU-minutes."]}}